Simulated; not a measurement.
{"series": "On bare β-Ga₂O₃(010), one Ga atom takes one CF₃COO after another", "what_changes": "their number", "about": "These values are gathered from the members' own records, and the series may have further members that aren't given here. A pair of members is compared in the methods that have both. The methods disagree on it if two put it in opposite orders, each by more than any stated margin, and it's otherwise too close to tell if one is within that margin. Signs are counted likewise. A percentage is null where the mean size is within the margin. Agreement between methods doesn't show that they're right.", "quantities": [{"quantity": "the energy to take up the last ligand from its acid, in eV", "methods_and_checks": ["A model of a step in thermal atomic layer etching. Materials and reagents are varied systematically, so this pair needn't be a known or workable etch. Each value is the energy of its equation's right side less the left, so a large positive one is a very unfavourable step. What isn't in square brackets is a gas. Each gas is the one written molecule, though some would condense or form dimers, as those of Al and Ga do strongly. Plane-wave PAW DFT, with no zero-point terms. Learned potentials proposed the structures, r²SCAN+rVV10 converged them, and any other method is a single point on those. RPBE has no dispersion term, so can put a state that dispersion binds, as it does a large adsorbed molecule, far too high. This sort missed our check against whether acetylacetone etches oxide powders continuously, a little or not at all, which tests only an order. Over 9 cases, the energy of an atom's whole removal from one flat face in r²SCAN+rVV10 put 7 of 20 like pairs (35%) in the measured order, where the mark was 75% and chance gives 50%. So these energies alone don't tell which oxides an acid etches. No other acid was tested. Split afterwards, 4 of 6 pairs of one valence were right, but only 3 of the other 14. The likely reason is that these energies lack the entropy of the gas that is used up, and so favour a metal that takes more ligands. With two or more ligands on the atom, one search alone can miss a far lower form. "], "members": [{"member": "1", "note": "[surface] + CF₃COOH → [Ga with 1 CF₃COO, 1 H]. The whole face can rebuild to a lower form.", "r²SCAN+rVV10": -3.57, "HSE06-D3(BJ)": -3.49, "rev-vdW-DF2": -3.08, "RPBE": -2.26, "ωB97M-V": -3.52}, {"member": "2", "note": "[Ga with 1 CF₃COO, 1 H] + CF₃COOH → [Ga with 2 CF₃COO, 2 H]. With 2 CF₃COO, 1 of the surface's own O has changed site. That state's energy includes this, on which the methods can differ much. By a learned potential, the surface with 2 CF₃COO on its Ga atom and 2 H on its O atoms is metastable by about 0.5 eV. The whole face can rebuild to a lower form.", "r²SCAN+rVV10": -3.08, "HSE06-D3(BJ)": -2.88, "rev-vdW-DF2": -2.57, "RPBE": -1.51, "ωB97M-V": -3.1}, {"member": "3", "note": "[Ga with 2 CF₃COO, 2 H] + CF₃COOH → [Ga with 3 CF₃COO, 3 H]. With 2 CF₃COO, 1 of the surface's own O has changed site. That state's energy includes this, on which the methods can differ much. With 3 CF₃COO, 1 of the surface's own O has changed site. That state's energy includes this, on which the methods can differ much. With 3 CF₃COO, the Ga atom has moved 3.7 Å from its site, and is already partly removed. By a learned potential, the surface with 3 CF₃COO on its Ga atom and 3 H on its O atoms is metastable by about 0.6 eV. The whole face can rebuild to a lower form. Its own record lists a doubt.", "r²SCAN+rVV10": -2.1, "HSE06-D3(BJ)": -1.91, "rev-vdW-DF2": -1.78, "RPBE": -1.12, "ωB97M-V": -2.0}], "agreement": {"margin": 0.03, "all methods but RPBE": {"on_each_member's_sign": {"agree": 3, "disagree": 0}, "on_each_pair's_order": {"agree": 3, "disagree": 0}}, "all methods": {"on_each_member's_sign": {"agree": 3, "disagree": 0}, "on_each_pair's_order": {"agree": 3, "disagree": 0}}, "HSE06-D3(BJ) against r²SCAN+rVV10": {"on_each_member's_sign": {"agree": 3, "disagree": 0}, "on_each_pair's_order": {"agree": 3, "disagree": 0}, "mean_difference": 0.157, "mean_absolute_difference_as_percent_of_the_mean_size": 5.4, "mean_absolute_difference_in_changes_between_members_as_percent_of_their_mean_size": 8.2}, "rev-vdW-DF2 against r²SCAN+rVV10": {"on_each_member's_sign": {"agree": 3, "disagree": 0}, "on_each_pair's_order": {"agree": 3, "disagree": 0}, "mean_difference": 0.44, "mean_absolute_difference_as_percent_of_the_mean_size": 15.1, "mean_absolute_difference_in_changes_between_members_as_percent_of_their_mean_size": 12.9}, "ωB97M-V against r²SCAN+rVV10": {"on_each_member's_sign": {"agree": 3, "disagree": 0}, "on_each_pair's_order": {"agree": 3, "disagree": 0}, "mean_difference": 0.0433, "mean_absolute_difference_as_percent_of_the_mean_size": 1.9, "mean_absolute_difference_in_changes_between_members_as_percent_of_their_mean_size": 8.2}, "RPBE against r²SCAN+rVV10": {"on_each_member's_sign": {"agree": 3, "disagree": 0}, "on_each_pair's_order": {"agree": 3, "disagree": 0}, "mean_difference": 1.29, "mean_absolute_difference_as_percent_of_the_mean_size": 44.1, "mean_absolute_difference_in_changes_between_members_as_percent_of_their_mean_size": 40.1}}}]}